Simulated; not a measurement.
{"formula": "Cs2URu3O12", "space_group": "R-3m", "property": "band gap", "method": {"name": "HSE06, without phonons or spin–orbit coupling", "program": "dft", "known_error": "In our one test on a magnet of a 4d or 5d metal HSE06's gap was about 2 eV wider than the measured one, and in 44 magnetic insulators of 3d metals it missed by 0.7 eV on average."}, "notes": ["Whether the gap is direct is judged in the zone of the magnetic cell, which is twice as large as the crystal's primitive cell and folds its bands.", "Spin–orbit coupling, which is left out, may narrow this gap, as it does those of UO₃'s forms by 0.4 to 1.0 eV (Wei et al., 2025).", "Without it, HSE06's gaps for four of those are 0.3 to 1.3 eV wider than the measured ones.", "HSE06 with spin–orbit coupling isn't set up here for magnets.", "The remaining notes are on the crystal's structure and ground state.", "A non-collinear magnetic order, of which none was calculated, may be lower.", "Without a U, r²SCAN can turn an insulating oxide or halide with moments into a metal.", "The magnetic orders were compared without spin–orbit coupling, which is strong on Ru, and can change which is lowest.", "r²SCAN can give a metal moments that are too large, or that the real one lacks, and can choose the wrong order."], "caution": "Some of these results are doubtful; see the notes after them.", "structure": {"cell": {"a": 7.187, "c": 18.718}, "sites": [["Cs", "6c", 0, 0, 0.3838], ["U", "3a", 0, 0, 0], ["Ru", "9d", 0.5, 0, 0.5], ["O", "18h", 0.1262, 0.8738, 0.1806], ["O", "18h", 0.1351, 0.8649, 0.9355]], "relaxed_in": "r²SCAN", "starting_structure": "a calculated one from the Alexandria database"}, "values": {"band_gap_eV": 0.09, "gap_type": "direct", "least_direct_gap_eV": 0.09, "band_gap_with_spin_orbit_eV": null}, "ground_state": {"method": "r²SCAN", "program": "dft", "energy_above_hull_meV_per_atom": 0, "band_gap_eV": 0.0, "band_gap_with_spin_orbit_eV": 0.0, "magnetic_order": "antiferromagnetic"}, "notes_on_the_results": {"notes": ["HSE06 can hold up moments and open a false gap in a compound of a 4d or 5d metal that is really a metal, as many ruthenates and molybdates are.", "The remaining notes are on the crystal's structure and ground state.", "In its magnetic order, a distortion strains the crystal by up to 0.3% and shifts atoms by up to 0.05 Å, which is averaged out in the structure that is given."]}, "run_times": {"this_property": ["HSE06 single point with band energies, 4 runs (36 atoms, 30 k-points, spin-polarised): from 18 min (bands at 8 k-points) to 27 min (bands at 7 k-points) on 32 vCPUs (Intel Xeon), summing to 92 min.", "PBEsol+U single point, 6 runs (36 atoms, 4 k-points, spin-polarised): 32 to 57 s each on 4 vCPUs (Intel Xeon), summing to 4.2 min.", "PBEsol+U search for the lowest filling of the orbitals (36 atoms, 4 k-points, spin-polarised, light settings): 9.1 min on 4 vCPUs (Intel Xeon).", "Together these used 50 vCPU-hours."]}}